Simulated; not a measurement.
{"formula": "K2Am2Ti3O10", "space_group": "Fmm2", "property": "Bader charges", "method": {"name": "r²SCAN, with Bader's analysis of the density", "program": "our DFT code", "known_error": "In our tests on over 100 crystals, our DFT code's and VASP's mean charges of an element differed by 0.01 e in the median, and by about 0.3 e at most, in perchlorates, where our DFT code's match a calculation with all the electrons."}, "notes": ["Sites are numbered by element in the order of the structure's list, and are given only where an element's atoms differ by 0.05 e or more.", "A Bader charge is not an oxidation state: in a salt it's usually smaller, and in an alloy it also counts how the atoms share the space.", "Our own script averages the atoms' charges, and gives any maximum of the density on a bond between two like atoms of a non-metal or metalloid to those atoms.", "The values leave out spin–orbit coupling.", "The remaining notes are on the crystal's structure and ground state.", "Nearly all the compounds of Am from which the hull is built are copies of like elements' compounds, so a missing competing phase is likelier than usual.", "A partly filled 5f shell has several states in r²SCAN, and a calculation can end in one that is up to 0.1 eV per atom above the lowest, with another gap and another ranking of the magnetic orders. In our tests against measurement, r²SCAN bound trivalent americium too weakly, by about 0.8 eV for each Am atom, and tetravalent by 0.4. So it can make americium divalent where it really isn't.", "The ground state's moments on americium are the spins alone, without the orbital moments that spin–orbit coupling brings. In trivalent americium, the usual kind, the orbital moment cancels the spin, so americium may really have no moment.", "r²SCAN puts the filled 5f levels of americium too high and the empty ones too low, so the real gap may be much wider than r²SCAN's, as it was by 1.5 to 2 eV in our tests of three dioxides.", "The ground state's two gaps alone don't show whether spin–orbit coupling has inverted the bands.", "r²SCAN can choose the wrong magnetic order, or give one to a crystal that really has none."], "caution": "The crystal's structure or ground state is in some doubt; see the notes after the results.", "values": {"mean_charges_e": {"K": 0.84, "Am": 2.12, "Ti": 2.3, "O": -1.28}, "charges_of_unlike_sites_e": {"O1": -1.32, "O2": -1.21, "O3": -1.3, "O4": -1.29}, "mean_basin_volumes_Å3": {"K": 18.7, "Am": 17.1, "Ti": 6.7, "O": 12.9}}, "structure": {"cell": {"a": 5.467, "b": 29.401, "c": 5.482}, "sites": [["K", "8c", 0, 0.2077, 0], ["Am", "8c", 0, 0.0717, 0.012], ["Ti", "4a", 0, 0, 0.4914], ["Ti", "8c", 0, 0.1391, 0.503], ["O", "8c", 0, 0.0645, 0.4816], ["O", "8c", 0, 0.1986, 0.4991], ["O", "8d", 0.2364, 0, 0.2127], ["O", "16e", 0.2464, 0.1256, 0.7536]], "relaxed_in": "r²SCAN", "starting_structure": "a guess, made by putting other elements into another crystal's structure, with its cell estimated from like compounds, by learned potentials and a fit to DFT's volumes"}, "ground_state": {"method": "r²SCAN", "program": "our DFT code", "energy_above_hull_meV_per_atom": 13, "magnetic_order": "ferromagnetic", "kind_of_order_is_decided_in_this_method": false}, "notes_on_the_results": {"notes": ["The remaining notes are on the crystal's structure and ground state.", "The magnetic order is undecided, since the lowest states are too close to rank with confidence."]}, "run_times": {"this_property": ["Our DFT code, r²SCAN single point with Bader charges (17 atoms, 200 k-points, spin-polarised): 77 s on 16 vCPUs (Intel Xeon)."]}}